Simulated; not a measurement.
{"formula": "Ca2AlSi", "space_group": "P2_1/m", "property": "Bader charges", "method": {"name": "r²SCAN, with Bader's analysis of the density", "program": "our DFT code", "known_error": "In our tests on over 100 crystals, our DFT code's and VASP's mean charges of an element differed by 0.01 e in the median, and by about 0.3 e at most, in perchlorates, where our DFT code's match a calculation with all the electrons."}, "notes": ["A Bader charge is not an oxidation state: in a salt it's usually smaller, and in an alloy it also counts how the atoms share the space.", "Our own script averages the atoms' charges, and gives any maximum of the density on a bond between two like atoms of a non-metal or metalloid to those atoms.", "Electrons between the atoms, as in an electride, count as an atom's unless the density has a maximum there."], "values": {"mean_charges_e": {"Ca": 1.35, "Al": -0.26, "Si": -2.44}, "mean_basin_volumes_Å3": {"Ca": 15.9, "Al": 30.6, "Si": 41.9}}, "structure": {"cell": {"a": 6.028, "b": 4.122, "c": 8.786, "beta": 106.98}, "sites": [["Ca", "2e", 0.2007, 0.25, 0.423], ["Ca", "2e", 0.7202, 0.25, 0.9345], ["Al", "2e", 0.6465, 0.25, 0.2816], ["Si", "2e", 0.1552, 0.25, 0.7842]], "relaxed_in": "r²SCAN", "starting_structure": "a calculated one from the Alexandria database"}, "ground_state": {"method": "r²SCAN", "program": "our DFT code", "energy_above_hull_meV_per_atom": 35, "magnetic_order": "none"}, "notes_on_the_results": {"notes": ["The remaining notes are on the crystal's structure and ground state.", "Another structure of this formula, one built by analogy with a form of Ca₂GaSi, in space group Amm2, lies 14 meV per atom below the crystal."]}, "run_times": {"this_property": ["Our DFT code, r²SCAN single point with Bader charges (8 atoms, 420 k-points): 11 s on 16 vCPUs (Intel Xeon)."]}}